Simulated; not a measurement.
{"formula": "CoPd2", "space_group": "Immm", "property": "magnetocrystalline anisotropy and orbital moments", "method": {"name": "r²SCAN with spin–orbit coupling, in the projected form, by second variation, summed by tetrahedra", "program": "dft", "known_error": "On 20 ferromagnetic metals in our tests, given their measured structures and orders, it had the measured easy direction for 16 and the anisotropy constant within a factor of two for 10, but another order can reverse its sign. r²SCAN has no unique form for spins that can tilt. On 60 random magnets with small cells, in the DFT code but with smearing, older PAW data and coarser k-meshes, the spin–orbit part in its multicollinear form, which we trust less, differed from the projected form's by a median of 21%, and had the other sign for 6. In the projected form, second variation came within 10% of self-consistent runs for 56 of the 58 of those that had both."}, "notes": ["The anisotropy field is 2K/M, the magnetic hardness is √(K/μ₀M²), and the bound on the energy product is for a coercivity as large as that field.", "The anisotropy is for 0 K, and includes the dipolar energy. We haven't tested the orbital moments against measurements.", "The remaining notes are on the crystal's structure and ground state.", "r²SCAN puts the magnetic metals Cr, Fe and Co too low in energy beside many of their compounds, so one that has been made can seem unstable, most of all where that element is among its competing phases.", "r²SCAN can give a metal moments that are too large, or that the real one lacks, and can choose the wrong order."], "caution": "The crystal's structure or ground state is in some doubt; see the notes after the results.", "structure": {"cell": {"a": 2.7, "b": 3.754, "c": 8.209}, "sites": [["Co", "2a", 0, 0, 0], ["Pd", "4i", 0, 0, 0.3388]], "relaxed_in": "r²SCAN", "starting_structure": "a calculated one, made by putting other elements into a structure from the Materials Project or the Crystallography Open Database and relaxing it with the learned potential PET-OMat"}, "values": {"anisotropy_constant_MJ_per_m3": 1.38, "anisotropy_energy_meV_per_magnetic_atom": 0.36, "easy_axis": "b", "hard_axis": "a", "direction_is_clear_of_the_k_point_error": true, "anisotropy_field_T": 4.6, "magnetic_hardness_parameter": 1.73, "bound_on_the_energy_product_kJ_per_m3": 116, "spin_magnetisation_T": 0.76, "orbital_moments_μB": {"spins along b": {"Co": 0.098, "Pd": 0.029}, "spins along c": {"Co": 0.096, "Pd": 0.026}}}, "ground_state": {"method": "r²SCAN", "program": "dft", "energy_above_hull_meV_per_atom": 32, "magnetic_order": "ferromagnetic"}, "notes_on_the_results": {"notes": ["Spin–orbit coupling is added to the collinear state by second variation. In r²SCAN the spin moments within atomic spheres are Co 2.27, Pd 0.30 μB.", "The easiest direction is b. Spins along c cost 0.360 meV per magnetic atom more, and along a, the hardest, 0.684. The barrier between the first two is K = 1.38 MJ/m³, to within about 0.04 from the k-points and how they are summed.", "In meV per magnetic atom, the energy along c less that along b is made of +0.373 from spin–orbit coupling in second variation with smearing, −0.018 from removing the smearing and +0.005 from the dipolar fields between the atoms (without a sample's shape). Half the change in each element's spin–orbit energy is Co −0.105, Pd +0.464. That splits what two elements cause together equally between them, and would add up to the first part if second order were exact.", "Orbital moments are means over a site's atoms, projected on orthogonalised (Löwdin) atomic orbitals, in second variation, and positive where parallel to the atom's spin.", "The dipolar part is summed over the spin density of the run without spin–orbit coupling. It leaves out each atom's field on itself, taking an atom to be all the points that lie nearest to it.", "In its projected form, r²SCAN sees the spin density only along the direction that is being tested, so a tilt of the spins away from that direction has no exchange field.", "The finest k-mesh has 27,648 points. The directions' energies are summed on it by tetrahedra, which have no smearing but converge more slowly with the k-mesh. The density, the spin and orbital moments and the elements' shares have a Gaussian smearing of 0.1 eV. The PAW data and the cutoff, of 561 eV, are the defaults of the DFT code.", "The remaining notes are on the crystal's structure and ground state.", "The crystal lies 32 meV per atom above another structure of this formula, one from Alexandria in space group I4/mmm."]}, "run_times": {"this_property": ["r²SCAN single point (3 atoms, 1,024 k-points, spin-polarised): 40 s on 4 vCPUs (Intel Xeon).", "NumPy and SciPy, dipolar sum over the spin density: 3 s on 4 vCPUs (Intel Xeon).", "r²SCAN single point with force-theorem magnetic anisotropy, continued from the converged state, 2 runs (3 atoms, 1,024 k-points, spin-polarised): 5.5 min (8,192-point k-mesh for the non-self-consistent bands) and 10 min (27,648-point k-mesh for the non-self-consistent bands) on 4 vCPUs (Intel Xeon).", "Together these used 65 vCPU-minutes."]}}